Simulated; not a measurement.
{"formula": "Cs2NiVS4", "space_group": "C2/c", "property": "band gap", "method": {"name": "HSE06, without phonons or spin–orbit coupling", "program": "dft", "known_error": "In our tests on 44 magnetic insulators of 3d metals, HSE06 missed the measured gap, mostly an edge of absorption, by 0.7 eV on average, and was usually too wide."}, "notes": ["Whether the gap is direct is judged in the zone of the magnetic cell, which is twice as large as the crystal's primitive cell and folds its bands.", "HSE06 can open a false gap in a magnetic chalcogenide, pnictide or intermetallic compound of V, Cr, Fe, Co or Ni that is really a metal, or make a real gap far too wide: in one of our tests three times the measured one.", "The remaining notes are on the crystal's structure and ground state.", "r²SCAN's large moments can open a gap in a chalcogenide or pnictide of Fe, Co or Ni that is really a metal, as FeSe is, though a real gap may also be over twice as wide.", "r²SCAN+rVV10 can choose the wrong magnetic order, or give one to a crystal that really has none."], "values": {"band_gap_eV": 2.11, "gap_type": "direct", "least_direct_gap_eV": 2.11, "sizes_of_the_largest_moments_within_atomic_spheres_μB": {"Ni": 0.97, "V": 0.19}}, "structure": {"cell": {"a": 13.649, "b": 5.372, "c": 13.752, "beta": 117.78}, "sites": [["Cs", "8f", 0.164, 0.2413, 0.0816], ["Ni", "4e", 0, 0.0043, 0.25], ["V", "4e", 0, 0.4955, 0.25], ["S", "8f", 0.0767, 0.2597, 0.6788], ["S", "8f", 0.1227, 0.2597, 0.3748]], "relaxed_in": "r²SCAN+rVV10", "starting_structure": "a calculated one from the Alexandria database"}, "ground_state": {"method": "r²SCAN+rVV10", "program": "dft", "energy_above_hull_meV_per_atom": 0, "band_gap_eV": 0.56, "magnetic_order": "antiferromagnetic"}, "notes_on_the_results": {"notes": ["The remaining notes are on the crystal's structure and ground state.", "The crystal's relaxation began in space group Fddd with 16 atoms in the primitive cell, and didn't keep that symmetry."]}, "run_times": {"this_property": ["HSE06 single point with band energies (32 atoms, 6 k-points, bands at 8 k-points, spin-polarised): 75 s on 32 vCPUs (AMD EPYC)."]}}